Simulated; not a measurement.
{"material": "amorphous B₀.₇La₀.₃O₁.₅ on 4H-SiC", "family": "amorphous insulators on GaN and silicon carbide", "design": {"channel": "4H-SiC", "host": "B", "guest": "La", "share": 0.3, "nitrogen": 0}, "what": "one periodic stack of amorphous B₀.₇La₀.₃O₁.₅ and 4H-SiC(0001), with two interfaces", "formula": "La13B31C120H24O78Si120", "method": "Quenched from the melt with the learned potential PET-MAD, and partly relaxed in r²SCAN with the channel's inner planes held. The barriers use this stack's line-up, HSE06 edges for the channel, and dielectric-dependent PBE0 edges for the vibrating glass. The channel is two mirrored halves, whose backs are capped with hydrogen and face each other across a gap.", "check_against_measurements": {"summary": "Barriers for holes were compared with 18 photoemission values from three groups, mostly of simple oxides on GaN. A change of insulator within one group's values was 0.63 eV off, against 1.03 eV for predicting no change, but among the metal oxides alone it was hardly better than predicting no change. Barriers for electrons failed the same check (1.6 eV off, no better than no change), and oxynitrides, the interface's own dipole and the other properties are unchecked.", "properties": {"barrier for holes": {"bar": "missed, with an error in a change of 0.63 eV, where 0.5 was allowed and predicting no change gives 1.03", "least_change_taken_as_resolved": "0.65 eV"}}, "failed": {"barrier for electrons": "an error in a change of 1.63 eV, against a bar of 0.50 and 1.60 for predicting no change"}}, "known_limit": "Against 12 measured cases on GaN and SiC, ten of this method's conduction edges were within about 0.8 eV, as often high as low. MgO's was about 3 eV too low, and that of an oxide of Al and Ti 1.5 eV too high. So a change in the barrier for electrons between insulators was no better than predicting none.", "caveats": ["By our own rule, a cell is partly crystallised if its cations' strongest Bragg peak is over half a perfect crystal's. Glassy ones have 0.15 to 0.4 of it, and some lie between.", "The hybrid's gaps of these glasses can miss those of real films by about 2 eV either way. Silica's is 9.9 eV against a measured 8.9 (Afanas'ev and Stesmans, 2000), and MgO's barriers on GaN are 2.3 eV for holes and 0.1 for electrons, against a measured 1.2 and 2.8 (Supardan and colleagues, 2019)."], "quench_ps": 13.8, "partly_crystallised": false, "strongest_bragg_peak_of_the_cations": 0.16, "barriers_ev": {"electrons": 3.093, "holes": 1.364}, "r2scan_gap_at_one_k_point_ev": 2.724, "largest_force_left_ev_angstrom": 0.085, "structure_from_learned_potential": {"lattice_angstrom": [[9.228, 5.328, 0.0], [-9.228, 5.328, 0.0], [0.0, 0.0, 46.611]], "sites_fractional": [["Si", 0.005, 0.4982, 0.5883], ["Si", 0.1562, 0.8322, 0.5881], ["Si", 0.9967, 0.9942, 0.5863], ["Si", 0.1615, 0.3317, 0.5868], ["Si", 0.3331, 0.6722, 0.5877], ["Si", 0.3302, 0.1664, 0.5903], ["Si", 0.5034, 0.5066, 0.5879], ["Si", 0.663, 0.8294, 0.5863], ["Si", 0.4915, 0.9914, 0.5881], ["Si", 0.6673, 0.3303, 0.5873], ["Si", 0.8358, 0.6692, 0.5868], ["Si", 0.8264, 0.1683, 0.5882], ["C", 0.1654, 0.6683, 0.5749], ["C", 0.3286, 0.9991, 0.5757], ["C", 0.1649, 0.166, 0.5751], ["C", 0.3323, 0.5017, 0.5758], ["C", 0.4989, 0.8323, 0.5733], ["C", 0.4997, 0.3351, 0.5765], ["C", 0.6678, 0.6665, 0.5733], ["C", 0.8302, 0.0014, 0.5757], ["C", 0.6589, 0.1609, 0.5744], ["C", 0.8354, 0.499, 0.5755], ["C", 0.9967, 0.8321, 0.5718], ["C", 0.9953, 0.3302, 0.5736], ["Si", 0.1662, 0.6671, 0.5341], ["Si", 0.3322, 0.0, 0.5345], ["Si", 0.1667, 0.1663, 0.5341], ["Si", 0.3334, 0.5007, 0.5342], ["Si", 0.4996, 0.8332, 0.5333], ["Si", 0.4997, 0.3335, 0.5345], ["Si", 0.667, 0.6665, 0.5333], ["Si", 0.8327, 0.0006, 0.5341], ["Si", 0.6651, 0.1652, 0.5338], ["Si", 0.8343, 0.5001, 0.5342], ["Si", 0.9997, 0.833, 0.5327], ["Si", 0.9988, 0.3326, 0.5335], ["C", 0.1667, 0.5, 0.5205], ["C", 0.3333, 0.8333, 0.5205], ["C", 0.1667, 1.0, 0.5205], ["C", 0.3333, 0.3333, 0.5205], ["C", 0.5, 0.6667, 0.5205], ["C", 0.5, 0.1667, 0.5205], ["C", 0.6667, 0.5, 0.5205], ["C", 0.8333, 0.8333, 0.5205], ["C", 0.6667, 1.0, 0.5205], ["C", 0.8333, 0.3333, 0.5205], ["C", 0.0, 0.6667, 0.5205], ["C", 0.0, 0.1667, 0.5205], ["Si", 0.1667, 0.5, 0.4799], ["Si", 0.3333, 0.8333, 0.4799], ["Si", 0.1667, 1.0, 0.4799], ["Si", 0.3333, 0.3333, 0.4799], ["Si", 0.5, 0.6667, 0.4799], ["Si", 0.5, 0.1667, 0.4799], ["Si", 0.6667, 0.5, 0.4799], ["Si", 0.8333, 0.8333, 0.4799], ["Si", 0.6667, 1.0, 0.4799], ["Si", 0.8333, 0.3333, 0.4799], ["Si", 0.0, 0.6667, 0.4799], ["Si", 0.0, 0.1667, 0.4799], ["C", 0.1667, 0.6667, 0.4664], ["C", 0.3333, 0.0, 0.4664], ["C", 0.1667, 0.1667, 0.4664], ["C", 0.3333, 0.5, 0.4664], ["C", 0.5, 0.8333, 0.4664], ["C", 0.5, 0.3333, 0.4664], ["C", 0.6667, 0.6667, 0.4664], ["C", 0.8333, 0.0, 0.4664], ["C", 0.6667, 0.1667, 0.4664], ["C", 0.8333, 0.5, 0.4664], ["C", 0.0, 0.8333, 0.4664], ["C", 0.0, 0.3333, 0.4664], ["Si", 0.1667, 0.6667, 0.4259], ["Si", 0.3333, 0.0, 0.4259], ["Si", 0.1667, 0.1667, 0.4259], ["Si", 0.3333, 0.5, 0.4259], ["Si", 0.5, 0.8333, 0.4259], ["Si", 0.5, 0.3333, 0.4259], ["Si", 0.6667, 0.6667, 0.4259], ["Si", 0.8333, 0.0, 0.4259], ["Si", 0.6667, 0.1667, 0.4259], ["Si", 0.8333, 0.5, 0.4259], ["Si", 0.0, 0.8333, 0.4259], ["Si", 0.0, 0.3333, 0.4259], ["C", 1.0, 0.5, 0.4125], ["C", 0.1667, 0.8333, 0.4125], ["C", 0.0, 0.0, 0.4125], ["C", 0.1667, 0.3333, 0.4125], ["C", 0.3333, 0.6667, 0.4125], ["C", 0.3333, 0.1667, 0.4125], ["C", 0.5, 0.5, 0.4125], ["C", 0.6667, 0.8333, 0.4125], ["C", 0.5, 1.0, 0.4125], ["C", 0.6667, 0.3333, 0.4125], ["C", 0.8333, 0.6667, 0.4125], ["C", 0.8333, 0.1667, 0.4125], ["Si", 1.0, 0.5, 0.3719], ["Si", 0.1667, 0.8333, 0.3719], ["Si", 0.0, 0.0, 0.3719], ["Si", 0.1667, 0.3333, 0.3719], ["Si", 0.3333, 0.6667, 0.3719], ["Si", 0.3333, 0.1667, 0.3719], ["Si", 0.5, 0.5, 0.3719], ["Si", 0.6667, 0.8333, 0.3719], ["Si", 0.5, 1.0, 0.3719], ["Si", 0.6667, 0.3333, 0.3719], ["Si", 0.8333, 0.6667, 0.3719], ["Si", 0.8333, 0.1667, 0.3719], ["C", 0.1667, 0.6667, 0.3583], ["C", 0.3333, 0.0, 0.3583], ["C", 0.1667, 0.1667, 0.3583], ["C", 0.3333, 0.5, 0.3583], ["C", 0.5, 0.8333, 0.3583], ["C", 0.5, 0.3333, 0.3583], ["C", 0.6667, 0.6667, 0.3583], ["C", 0.8333, 0.0, 0.3583], ["C", 0.6667, 0.1667, 0.3583], ["C", 0.8333, 0.5, 0.3583], ["C", 0.0, 0.8333, 0.3583], ["C", 0.0, 0.3333, 0.3583], ["H", 0.1667, 0.6667, 0.3354], ["H", 0.3333, 0.0, 0.3354], ["H", 0.1667, 0.1667, 0.3354], ["H", 0.3333, 0.5, 0.3354], ["H", 0.5, 0.8333, 0.3354], ["H", 0.5, 0.3333, 0.3354], ["H", 0.6667, 0.6667, 0.3354], ["H", 0.8333, 0.0, 0.3354], ["H", 0.6667, 0.1667, 0.3354], ["H", 0.8333, 0.5, 0.3354], ["H", 0.0, 0.8333, 0.3354], ["H", 0.0, 0.3333, 0.3354], ["Si", 0.998, 0.5054, 0.0005], ["Si", 0.1647, 0.8368, 0.0014], ["Si", 0.002, 0.9968, 0.0012], ["Si", 0.1629, 0.3341, 0.999], ["Si", 0.3392, 0.6736, 0.9994], ["Si", 0.3383, 0.1682, 0.001], ["Si", 0.5009, 0.5011, 0.9967], ["Si", 0.6631, 0.8333, 0.0013], ["Si", 0.4985, 0.006, 0.0005], ["Si", 0.6753, 0.3431, 0.9998], ["Si", 0.8326, 0.6653, 0.0031], ["Si", 0.8407, 0.1723, 0.999], ["C", 0.1699, 0.6703, 0.0121], ["C", 0.3324, 0.0012, 0.0147], ["C", 0.1686, 0.1689, 0.0124], ["C", 0.3335, 0.5014, 0.0113], ["C", 0.5008, 0.8395, 0.014], ["C", 0.5036, 0.3371, 0.0125], ["C", 0.6644, 0.667, 0.0133], ["C", 0.8348, 0.0013, 0.0122], ["C", 0.6707, 0.1707, 0.0118], ["C", 0.8354, 0.5026, 0.0161], ["C", 0.999, 0.8326, 0.0154], ["C", 0.0017, 0.3386, 0.0134], ["Si", 0.1673, 0.6671, 0.0537], ["Si", 0.3332, 0.0001, 0.0547], ["Si", 0.1673, 0.1674, 0.0538], ["Si", 0.3334, 0.5, 0.0531], ["Si", 0.4998, 0.8344, 0.0544], ["Si", 0.501, 0.3347, 0.0536], ["Si", 0.6655, 0.666, 0.0541], ["Si", 0.8335, 0.0003, 0.0538], ["Si", 0.6678, 0.1677, 0.0535], ["Si", 0.8335, 0.4999, 0.0552], ["Si", 0.9998, 0.8331, 0.0551], ["Si", 0.0002, 0.3344, 0.054], ["C", 0.1667, 0.5, 0.0674], ["C", 0.3333, 0.8333, 0.0674], ["C", 0.1667, 1.0, 0.0674], ["C", 0.3333, 0.3333, 0.0674], ["C", 0.5, 0.6667, 0.0674], ["C", 0.5, 0.1667, 0.0674], ["C", 0.6667, 0.5, 0.0674], ["C", 0.8333, 0.8333, 0.0674], ["C", 0.6667, 1.0, 0.0674], ["C", 0.8333, 0.3333, 0.0674], ["C", 0.0, 0.6667, 0.0674], ["C", 0.0, 0.1667, 0.0674], ["Si", 0.1667, 0.5, 0.108], ["Si", 0.3333, 0.8333, 0.108], ["Si", 0.1667, 1.0, 0.108], ["Si", 0.3333, 0.3333, 0.108], ["Si", 0.5, 0.6667, 0.108], ["Si", 0.5, 0.1667, 0.108], ["Si", 0.6667, 0.5, 0.108], ["Si", 0.8333, 0.8333, 0.108], ["Si", 0.6667, 1.0, 0.108], ["Si", 0.8333, 0.3333, 0.108], ["Si", 0.0, 0.6667, 0.108], ["Si", 0.0, 0.1667, 0.108], ["C", 0.1667, 0.6667, 0.1216], ["C", 0.3333, 0.0, 0.1216], ["C", 0.1667, 0.1667, 0.1216], ["C", 0.3333, 0.5, 0.1216], ["C", 0.5, 0.8333, 0.1216], ["C", 0.5, 0.3333, 0.1216], ["C", 0.6667, 0.6667, 0.1216], ["C", 0.8333, 0.0, 0.1216], ["C", 0.6667, 0.1667, 0.1216], ["C", 0.8333, 0.5, 0.1216], ["C", 0.0, 0.8333, 0.1216], ["C", 0.0, 0.3333, 0.1216], ["Si", 0.1667, 0.6667, 0.1621], ["Si", 0.3333, 0.0, 0.1621], ["Si", 0.1667, 0.1667, 0.1621], ["Si", 0.3333, 0.5, 0.1621], ["Si", 0.5, 0.8333, 0.1621], ["Si", 0.5, 0.3333, 0.1621], ["Si", 0.6667, 0.6667, 0.1621], ["Si", 0.8333, 0.0, 0.1621], ["Si", 0.6667, 0.1667, 0.1621], ["Si", 0.8333, 0.5, 0.1621], ["Si", 0.0, 0.8333, 0.1621], ["Si", 0.0, 0.3333, 0.1621], ["C", 1.0, 0.5, 0.1754], ["C", 0.1667, 0.8333, 0.1754], ["C", 0.0, 0.0, 0.1754], ["C", 0.1667, 0.3333, 0.1754], ["C", 0.3333, 0.6667, 0.1754], ["C", 0.3333, 0.1667, 0.1754], ["C", 0.5, 0.5, 0.1754], ["C", 0.6667, 0.8333, 0.1754], ["C", 0.5, 1.0, 0.1754], ["C", 0.6667, 0.3333, 0.1754], ["C", 0.8333, 0.6667, 0.1754], ["C", 0.8333, 0.1667, 0.1754], ["Si", 1.0, 0.5, 0.2161], ["Si", 0.1667, 0.8333, 0.2161], ["Si", 0.0, 0.0, 0.2161], ["Si", 0.1667, 0.3333, 0.2161], ["Si", 0.3333, 0.6667, 0.2161], ["Si", 0.3333, 0.1667, 0.2161], ["Si", 0.5, 0.5, 0.2161], ["Si", 0.6667, 0.8333, 0.2161], ["Si", 0.5, 1.0, 0.2161], ["Si", 0.6667, 0.3333, 0.2161], ["Si", 0.8333, 0.6667, 0.2161], ["Si", 0.8333, 0.1667, 0.2161], ["C", 0.1667, 0.6667, 0.2296], ["C", 0.3333, 0.0, 0.2296], ["C", 0.1667, 0.1667, 0.2296], ["C", 0.3333, 0.5, 0.2296], ["C", 0.5, 0.8333, 0.2296], ["C", 0.5, 0.3333, 0.2296], ["C", 0.6667, 0.6667, 0.2296], ["C", 0.8333, 0.0, 0.2296], ["C", 0.6667, 0.1667, 0.2296], ["C", 0.8333, 0.5, 0.2296], ["C", 0.0, 0.8333, 0.2296], ["C", 0.0, 0.3333, 0.2296], ["H", 0.1667, 0.6667, 0.2526], ["H", 0.3333, 0.0, 0.2526], ["H", 0.1667, 0.1667, 0.2526], ["H", 0.3333, 0.5, 0.2526], ["H", 0.5, 0.8333, 0.2526], ["H", 0.5, 0.3333, 0.2526], ["H", 0.6667, 0.6667, 0.2526], ["H", 0.8333, 0.0, 0.2526], ["H", 0.6667, 0.1667, 0.2526], ["H", 0.8333, 0.5, 0.2526], ["H", 0.0, 0.8333, 0.2526], ["H", 0.0, 0.3333, 0.2526], ["O", 0.8686, 0.2698, 0.7964], ["La", 0.8396, 0.7207, 0.7478], ["B", 0.2477, 0.4177, 0.8771], ["B", 0.2995, 0.784, 0.6913], ["O", 0.0012, 0.3021, 0.921], ["O", 0.9786, 0.8435, 0.6618], ["O", 0.9561, 0.6003, 0.8604], ["O", 0.4078, 0.0868, 0.9222], ["La", 0.2218, 0.0933, 0.7217], ["B", 0.6895, 0.2278, 0.8799], ["O", 0.6355, 0.5065, 0.7143], ["O", 0.586, 0.7808, 0.711], ["O", 0.8913, 0.9904, 0.832], ["O", 0.1994, 0.6517, 0.6985], ["O", 0.282, 0.8831, 0.7841], ["B", 0.2158, 0.9029, 0.8661], ["O", 0.9738, 0.5162, 0.9657], ["O", 0.3304, 0.9041, 0.7094], ["La", 0.073, 0.5346, 0.8995], ["O", 0.861, 0.2271, 0.7315], ["B", 0.414, 0.0827, 0.9503], ["O", 0.7101, 0.38, 0.9654], ["B", 0.8483, 0.9024, 0.8115], ["O", 0.2962, 0.3239, 0.8696], ["O", 0.4806, 0.0175, 0.9653], ["O", 0.8146, 0.1864, 0.624], ["La", 0.9752, 0.1001, 0.663], ["O", 0.8715, 0.498, 0.75], ["O", 0.8024, 0.8088, 0.792], ["O", 0.0279, 0.4823, 0.6231], ["O", 0.5726, 0.9866, 0.7296], ["O", 0.1219, 0.4052, 0.8649], ["O", 0.0942, 0.2896, 0.7798], ["B", 0.5869, 0.6792, 0.6363], ["O", 0.7753, 0.3014, 0.6662], ["La", 0.6689, 0.2079, 0.7697], ["O", 0.0602, 0.3667, 0.6648], ["B", 0.0, 0.3356, 0.7846], ["B", 0.6456, 0.9134, 0.7254], ["O", 0.3688, 0.6999, 0.9642], ["B", 0.8405, 0.5138, 0.9566], ["O", 0.5666, 0.5405, 0.7598], ["B", 0.3285, 0.181, 0.6551], ["O", 0.6447, 0.8051, 0.6214], ["O", 0.2258, 0.0071, 0.8519], ["O", 0.4534, 0.1164, 0.7365], ["B", 0.8926, 0.1202, 0.7282], ["O", 0.9879, 0.9619, 0.6206], ["B", 0.5238, 0.4607, 0.7325], ["O", 0.4551, 0.2462, 0.6693], ["O", 0.8729, 0.1864, 0.9642], ["O", 0.1489, 0.8487, 0.9662], ["B", 0.8277, 0.5468, 0.8514], ["O", 0.4217, 0.4375, 0.8016], ["O", 0.6349, 0.8168, 0.966], ["B", 0.5013, 0.7639, 0.9504], ["B", 0.9997, 0.9621, 0.9104], ["B", 0.5291, 0.4474, 0.7845], ["O", 0.523, 0.7749, 0.9221], ["B", 0.9871, 0.5581, 0.7679], ["O", 0.222, 0.8094, 0.8824], ["B", 0.7329, 0.4411, 0.908], ["O", 0.472, 0.9599, 0.6231], ["O", 0.0078, 0.9716, 0.9662], ["O", 0.0311, 0.6996, 0.7765], ["O", 0.8537, 0.6918, 0.6217], ["O", 0.2021, 0.127, 0.6701], ["B", 0.9628, 0.7612, 0.6856], ["B", 0.6426, 0.8041, 0.6832], ["B", 0.7594, 0.2665, 0.6387], ["O", 0.7393, 0.1325, 0.879], ["O", 0.0151, 0.1375, 0.7151], ["B", 0.4512, 0.0014, 0.7243], ["O", 0.0013, 0.8349, 0.7109], ["La", 0.4891, 0.944, 0.8911], ["O", 0.5888, 0.677, 0.6657], ["O", 0.8473, 0.5396, 0.9257], ["O", 0.4775, 0.9129, 0.8441], ["La", 0.4596, 0.2735, 0.8362], ["O", 0.1108, 0.9376, 0.7628], ["O", 0.5279, 0.5415, 0.6236], ["O", 0.1192, 0.8267, 0.6223], ["O", 0.3805, 0.3643, 0.7303], ["O", 0.503, 0.5033, 0.9618], ["O", 0.5921, 0.3674, 0.7884], ["La", 0.7096, 0.6938, 0.9269], ["O", 0.1444, 0.3339, 0.6219], ["La", 0.6544, 0.4606, 0.6658], ["O", 0.3839, 0.8297, 0.6664], ["B", 0.0622, 0.8918, 0.953], ["O", 0.8632, 0.9122, 0.8999], ["B", 0.9874, 0.826, 0.6321], ["O", 0.7851, 0.9725, 0.7357], ["O", 0.8983, 0.6131, 0.6843], ["B", 0.1471, 0.8455, 0.7743], ["La", 0.3482, 0.3072, 0.9207], ["O", 0.6111, 0.4487, 0.9069], ["O", 0.5444, 0.1296, 0.8162], ["O", 0.6843, 0.3207, 0.6223], ["O", 0.6975, 0.4948, 0.8442], ["B", 0.3819, 0.8361, 0.78], ["B", 0.0007, 0.2691, 0.9485], ["O", 0.359, 0.7246, 0.7639], ["La", 0.9655, 0.1472, 0.8715], ["O", 0.8342, 0.6462, 0.968], ["B", 0.0803, 0.4017, 0.6373], ["O", 0.1363, 0.3182, 0.9634], ["O", 0.0617, 0.49, 0.776], ["O", 0.2999, 0.499, 0.9015], ["O", 0.3527, 0.1565, 0.9657], ["O", 0.3266, 0.1725, 0.6247], ["O", 0.3418, 0.6974, 0.623], ["O", 0.0226, 0.8575, 0.925], ["O", 0.7805, 0.3627, 0.8927], ["O", 0.5524, 0.1897, 0.8739], ["B", 0.3964, 0.8286, 0.6378], ["O", 0.7416, 0.9336, 0.6744], ["B", 0.5111, 0.9895, 0.8196], ["La", 0.9683, 0.4482, 0.7019], ["La", 0.298, 0.4908, 0.7646], ["O", 0.1071, 0.1, 0.9075], ["O", 0.5155, 0.9233, 0.7934]]}, "structure_after_r2scan": {"lattice_angstrom": [[9.228, 5.328, 0.0], [-9.228, 5.328, 0.0], [0.0, 0.0, 46.611]], "sites_fractional": [["Si", 0.0061, 0.4969, 0.5885], ["Si", 0.1573, 0.8306, 0.5881], ["Si", 0.9973, 0.9925, 0.587], ["Si", 0.1622, 0.33, 0.5869], ["Si", 0.3338, 0.6709, 0.5878], ["Si", 0.3319, 0.1652, 0.59], ["Si", 0.5043, 0.5049, 0.5881], ["Si", 0.6632, 0.8281, 0.5865], ["Si", 0.4922, 0.9904, 0.5882], ["Si", 0.6681, 0.3292, 0.5875], ["Si", 0.8362, 0.6676, 0.5869], ["Si", 0.8275, 0.1672, 0.5883], ["C", 0.1661, 0.6669, 0.5748], ["C", 0.3294, 0.998, 0.5756], ["C", 0.1656, 0.1645, 0.5753], ["C", 0.3331, 0.5003, 0.5759], ["C", 0.4997, 0.8314, 0.5732], ["C", 0.5008, 0.3341, 0.5764], ["C", 0.6684, 0.6654, 0.5733], ["C", 0.831, 0.0002, 0.576], ["C", 0.6598, 0.16, 0.5745], ["C", 0.8361, 0.4978, 0.5756], ["C", 0.9973, 0.831, 0.5719], ["C", 0.9962, 0.3291, 0.5736], ["Si", 0.1663, 0.6668, 0.5342], ["Si", 0.3323, 0.9996, 0.5346], ["Si", 0.1665, 0.1659, 0.5343], ["Si", 0.3336, 0.5005, 0.5344], ["Si", 0.4997, 0.833, 0.5335], ["Si", 0.5001, 0.3335, 0.5346], ["Si", 0.6671, 0.6663, 0.5334], ["Si", 0.8329, 0.0004, 0.5344], ["Si", 0.6651, 0.1649, 0.534], ["Si", 0.8345, 0.4999, 0.5343], ["Si", 0.9997, 0.8329, 0.5329], ["Si", 0.9988, 0.3323, 0.5337], ["C", 0.1667, 0.5, 0.5205], ["C", 0.3333, 0.8333, 0.5205], ["C", 0.1667, 1.0, 0.5205], ["C", 0.3333, 0.3333, 0.5205], ["C", 0.5, 0.6667, 0.5205], ["C", 0.5, 0.1667, 0.5205], ["C", 0.6667, 0.5, 0.5205], ["C", 0.8333, 0.8333, 0.5205], ["C", 0.6667, 1.0, 0.5205], ["C", 0.8333, 0.3333, 0.5205], ["C", 0.0, 0.6667, 0.5205], ["C", 0.0, 0.1667, 0.5205], ["Si", 0.1667, 0.5, 0.4799], ["Si", 0.3333, 0.8333, 0.4799], ["Si", 0.1667, 1.0, 0.4799], ["Si", 0.3333, 0.3333, 0.4799], ["Si", 0.5, 0.6667, 0.4799], ["Si", 0.5, 0.1667, 0.4799], ["Si", 0.6667, 0.5, 0.4799], ["Si", 0.8333, 0.8333, 0.4799], ["Si", 0.6667, 1.0, 0.4799], ["Si", 0.8333, 0.3333, 0.4799], ["Si", 0.0, 0.6667, 0.4799], ["Si", 0.0, 0.1667, 0.4799], ["C", 0.1667, 0.6667, 0.4664], ["C", 0.3333, 0.0, 0.4664], ["C", 0.1667, 0.1667, 0.4664], ["C", 0.3333, 0.5, 0.4664], ["C", 0.5, 0.8333, 0.4664], ["C", 0.5, 0.3333, 0.4664], ["C", 0.6667, 0.6667, 0.4664], ["C", 0.8333, 0.0, 0.4664], ["C", 0.6667, 0.1667, 0.4664], ["C", 0.8333, 0.5, 0.4664], ["C", 0.0, 0.8333, 0.4664], ["C", 0.0, 0.3333, 0.4664], ["Si", 0.1667, 0.6667, 0.4259], ["Si", 0.3333, 0.0, 0.4259], ["Si", 0.1667, 0.1667, 0.4259], ["Si", 0.3333, 0.5, 0.4259], ["Si", 0.5, 0.8333, 0.4259], ["Si", 0.5, 0.3333, 0.4259], ["Si", 0.6667, 0.6667, 0.4259], ["Si", 0.8333, 0.0, 0.4259], ["Si", 0.6667, 0.1667, 0.4259], ["Si", 0.8333, 0.5, 0.4259], ["Si", 0.0, 0.8333, 0.4259], ["Si", 0.0, 0.3333, 0.4259], ["C", 1.0, 0.5, 0.4125], ["C", 0.1667, 0.8333, 0.4125], ["C", 0.0, 0.0, 0.4125], ["C", 0.1667, 0.3333, 0.4125], ["C", 0.3333, 0.6667, 0.4125], ["C", 0.3333, 0.1667, 0.4125], ["C", 0.5, 0.5, 0.4125], ["C", 0.6667, 0.8333, 0.4125], ["C", 0.5, 1.0, 0.4125], ["C", 0.6667, 0.3333, 0.4125], ["C", 0.8333, 0.6667, 0.4125], ["C", 0.8333, 0.1667, 0.4125], ["Si", 1.0, 0.5, 0.3719], ["Si", 0.1667, 0.8333, 0.3719], ["Si", 0.0, 0.0, 0.3719], ["Si", 0.1667, 0.3333, 0.3719], ["Si", 0.3333, 0.6667, 0.3719], ["Si", 0.3333, 0.1667, 0.3719], ["Si", 0.5, 0.5, 0.3719], ["Si", 0.6667, 0.8333, 0.3719], ["Si", 0.5, 1.0, 0.3719], ["Si", 0.6667, 0.3333, 0.3719], ["Si", 0.8333, 0.6667, 0.3719], ["Si", 0.8333, 0.1667, 0.3719], ["C", 0.1667, 0.6667, 0.3583], ["C", 0.3333, 0.0, 0.3583], ["C", 0.1667, 0.1667, 0.3583], ["C", 0.3333, 0.5, 0.3583], ["C", 0.5, 0.8333, 0.3583], ["C", 0.5, 0.3333, 0.3583], ["C", 0.6667, 0.6667, 0.3583], ["C", 0.8333, 0.0, 0.3583], ["C", 0.6667, 0.1667, 0.3583], ["C", 0.8333, 0.5, 0.3583], ["C", 0.0, 0.8333, 0.3583], ["C", 0.0, 0.3333, 0.3583], ["H", 0.1667, 0.6667, 0.3354], ["H", 0.3333, 0.0, 0.3354], ["H", 0.1667, 0.1667, 0.3354], ["H", 0.3333, 0.5, 0.3354], ["H", 0.5, 0.8333, 0.3354], ["H", 0.5, 0.3333, 0.3354], ["H", 0.6667, 0.6667, 0.3354], ["H", 0.8333, 0.0, 0.3354], ["H", 0.6667, 0.1667, 0.3354], ["H", 0.8333, 0.5, 0.3354], ["H", 0.0, 0.8333, 0.3354], ["H", 0.0, 0.3333, 0.3354], ["Si", 0.9977, 0.5037, 0.0004], ["Si", 0.1643, 0.8356, 0.0011], ["Si", 0.0017, 0.996, 0.001], ["Si", 0.1623, 0.3324, 0.999], ["Si", 0.3387, 0.6717, 0.9994], ["Si", 0.3381, 0.1668, 0.0009], ["Si", 0.5002, 0.4994, 0.9965], ["Si", 0.6632, 0.8321, 0.0012], ["Si", 0.4981, 0.0041, 0.0004], ["Si", 0.6748, 0.3415, 0.9996], ["Si", 0.8327, 0.6642, 0.0027], ["Si", 0.8398, 0.1703, 0.9991], ["C", 0.1696, 0.6693, 0.012], ["C", 0.332, 0.9997, 0.0147], ["C", 0.1686, 0.1677, 0.0124], ["C", 0.3329, 0.4999, 0.0114], ["C", 0.5007, 0.8382, 0.014], ["C", 0.5033, 0.3357, 0.0125], ["C", 0.6648, 0.666, 0.0132], ["C", 0.8344, 0.9999, 0.0124], ["C", 0.6701, 0.1692, 0.0118], ["C", 0.835, 0.5015, 0.016], ["C", 0.9987, 0.8317, 0.0153], ["C", 0.0011, 0.3372, 0.0136], ["Si", 0.1673, 0.6669, 0.0535], ["Si", 0.333, 0.9997, 0.0545], ["Si", 0.1673, 0.1671, 0.0536], ["Si", 0.3332, 0.4996, 0.053], ["Si", 0.4998, 0.8343, 0.0542], ["Si", 0.501, 0.3344, 0.0534], ["Si", 0.6657, 0.6657, 0.0538], ["Si", 0.8334, 0.9998, 0.0537], ["Si", 0.6676, 0.1674, 0.0533], ["Si", 0.8334, 0.4997, 0.055], ["Si", 0.9997, 0.8328, 0.0549], ["Si", 0.0001, 0.3344, 0.0538], ["C", 0.1667, 0.5, 0.0674], ["C", 0.3333, 0.8333, 0.0674], ["C", 0.1667, 1.0, 0.0674], ["C", 0.3333, 0.3333, 0.0674], ["C", 0.5, 0.6667, 0.0674], ["C", 0.5, 0.1667, 0.0674], ["C", 0.6667, 0.5, 0.0674], ["C", 0.8333, 0.8333, 0.0674], ["C", 0.6667, 1.0, 0.0674], ["C", 0.8333, 0.3333, 0.0674], ["C", 0.0, 0.6667, 0.0674], ["C", 0.0, 0.1667, 0.0674], ["Si", 0.1667, 0.5, 0.108], ["Si", 0.3333, 0.8333, 0.108], ["Si", 0.1667, 1.0, 0.108], ["Si", 0.3333, 0.3333, 0.108], ["Si", 0.5, 0.6667, 0.108], ["Si", 0.5, 0.1667, 0.108], ["Si", 0.6667, 0.5, 0.108], ["Si", 0.8333, 0.8333, 0.108], ["Si", 0.6667, 1.0, 0.108], ["Si", 0.8333, 0.3333, 0.108], ["Si", 0.0, 0.6667, 0.108], ["Si", 0.0, 0.1667, 0.108], ["C", 0.1667, 0.6667, 0.1216], ["C", 0.3333, 0.0, 0.1216], ["C", 0.1667, 0.1667, 0.1216], ["C", 0.3333, 0.5, 0.1216], ["C", 0.5, 0.8333, 0.1216], ["C", 0.5, 0.3333, 0.1216], ["C", 0.6667, 0.6667, 0.1216], ["C", 0.8333, 0.0, 0.1216], ["C", 0.6667, 0.1667, 0.1216], ["C", 0.8333, 0.5, 0.1216], ["C", 0.0, 0.8333, 0.1216], ["C", 0.0, 0.3333, 0.1216], ["Si", 0.1667, 0.6667, 0.1621], ["Si", 0.3333, 0.0, 0.1621], ["Si", 0.1667, 0.1667, 0.1621], ["Si", 0.3333, 0.5, 0.1621], ["Si", 0.5, 0.8333, 0.1621], ["Si", 0.5, 0.3333, 0.1621], ["Si", 0.6667, 0.6667, 0.1621], ["Si", 0.8333, 0.0, 0.1621], ["Si", 0.6667, 0.1667, 0.1621], ["Si", 0.8333, 0.5, 0.1621], ["Si", 0.0, 0.8333, 0.1621], ["Si", 0.0, 0.3333, 0.1621], ["C", 1.0, 0.5, 0.1754], ["C", 0.1667, 0.8333, 0.1754], ["C", 0.0, 0.0, 0.1754], ["C", 0.1667, 0.3333, 0.1754], ["C", 0.3333, 0.6667, 0.1754], ["C", 0.3333, 0.1667, 0.1754], ["C", 0.5, 0.5, 0.1754], ["C", 0.6667, 0.8333, 0.1754], ["C", 0.5, 1.0, 0.1754], ["C", 0.6667, 0.3333, 0.1754], ["C", 0.8333, 0.6667, 0.1754], ["C", 0.8333, 0.1667, 0.1754], ["Si", 1.0, 0.5, 0.2161], ["Si", 0.1667, 0.8333, 0.2161], ["Si", 0.0, 0.0, 0.2161], ["Si", 0.1667, 0.3333, 0.2161], ["Si", 0.3333, 0.6667, 0.2161], ["Si", 0.3333, 0.1667, 0.2161], ["Si", 0.5, 0.5, 0.2161], ["Si", 0.6667, 0.8333, 0.2161], ["Si", 0.5, 1.0, 0.2161], ["Si", 0.6667, 0.3333, 0.2161], ["Si", 0.8333, 0.6667, 0.2161], ["Si", 0.8333, 0.1667, 0.2161], ["C", 0.1667, 0.6667, 0.2296], ["C", 0.3333, 0.0, 0.2296], ["C", 0.1667, 0.1667, 0.2296], ["C", 0.3333, 0.5, 0.2296], ["C", 0.5, 0.8333, 0.2296], ["C", 0.5, 0.3333, 0.2296], ["C", 0.6667, 0.6667, 0.2296], ["C", 0.8333, 0.0, 0.2296], ["C", 0.6667, 0.1667, 0.2296], ["C", 0.8333, 0.5, 0.2296], ["C", 0.0, 0.8333, 0.2296], ["C", 0.0, 0.3333, 0.2296], ["H", 0.1667, 0.6667, 0.2526], ["H", 0.3333, 0.0, 0.2526], ["H", 0.1667, 0.1667, 0.2526], ["H", 0.3333, 0.5, 0.2526], ["H", 0.5, 0.8333, 0.2526], ["H", 0.5, 0.3333, 0.2526], ["H", 0.6667, 0.6667, 0.2526], ["H", 0.8333, 0.0, 0.2526], ["H", 0.6667, 0.1667, 0.2526], ["H", 0.8333, 0.5, 0.2526], ["H", 0.0, 0.8333, 0.2526], ["H", 0.0, 0.3333, 0.2526], ["O", 0.8661, 0.2744, 0.806], ["La", 0.8362, 0.6914, 0.7447], ["B", 0.249, 0.3978, 0.8755], ["B", 0.3085, 0.778, 0.6915], ["O", 0.9987, 0.2957, 0.9214], ["O", 0.981, 0.8335, 0.6624], ["O", 0.9627, 0.5674, 0.8567], ["O", 0.3968, 0.0728, 0.9224], ["La", 0.2434, 0.0815, 0.7217], ["B", 0.6892, 0.2169, 0.8807], ["O", 0.6257, 0.4874, 0.715], ["O", 0.6143, 0.7756, 0.7118], ["O", 0.8688, 0.9496, 0.8301], ["O", 0.1968, 0.6476, 0.6963], ["O", 0.2959, 0.8528, 0.7839], ["B", 0.2113, 0.8776, 0.8666], ["O", 0.9739, 0.513, 0.9657], ["O", 0.35, 0.8902, 0.7118], ["La", 0.0744, 0.5153, 0.8978], ["O", 0.886, 0.2238, 0.7349], ["B", 0.4088, 0.0746, 0.9505], ["O", 0.7104, 0.378, 0.9653], ["B", 0.8384, 0.8607, 0.81], ["O", 0.3076, 0.3126, 0.8683], ["O", 0.4791, 0.013, 0.9652], ["O", 0.8168, 0.1856, 0.6241], ["La", 0.9894, 0.0987, 0.6644], ["O", 0.8767, 0.4767, 0.7521], ["O", 0.8084, 0.7703, 0.7903], ["O", 0.0302, 0.48, 0.6233], ["O", 0.5929, 0.9743, 0.7319], ["O", 0.1217, 0.3807, 0.8634], ["O", 0.1006, 0.2955, 0.7989], ["B", 0.5943, 0.677, 0.6364], ["O", 0.7811, 0.3031, 0.6663], ["La", 0.6835, 0.192, 0.7726], ["O", 0.0628, 0.3628, 0.665], ["B", 0.0034, 0.3405, 0.7971], ["B", 0.6701, 0.9063, 0.7269], ["O", 0.3684, 0.6957, 0.9643], ["B", 0.8419, 0.5112, 0.9563], ["O", 0.5693, 0.5193, 0.7615], ["B", 0.3352, 0.1719, 0.6547], ["O", 0.6444, 0.802, 0.6215], ["O", 0.2253, 0.981, 0.8516], ["O", 0.4803, 0.1116, 0.7359], ["B", 0.9154, 0.1162, 0.7299], ["O", 0.989, 0.9582, 0.6213], ["B", 0.5191, 0.442, 0.7347], ["O", 0.4607, 0.237, 0.6693], ["O", 0.8705, 0.1816, 0.9644], ["O", 0.1483, 0.8482, 0.966], ["B", 0.8327, 0.5121, 0.8483], ["O", 0.4336, 0.4189, 0.8042], ["O", 0.6354, 0.8145, 0.966], ["B", 0.5011, 0.7561, 0.9507], ["B", 0.9952, 0.956, 0.9087], ["B", 0.5354, 0.4259, 0.7858], ["O", 0.5208, 0.7624, 0.9223], ["B", 0.9942, 0.547, 0.7696], ["O", 0.2166, 0.7872, 0.884], ["B", 0.7322, 0.4331, 0.9083], ["O", 0.4729, 0.958, 0.623], ["O", 0.0079, 0.9718, 0.9661], ["O", 0.0445, 0.6953, 0.7713], ["O", 0.8538, 0.6882, 0.6218], ["O", 0.2085, 0.111, 0.6694], ["B", 0.9695, 0.7585, 0.687], ["B", 0.6609, 0.8026, 0.6835], ["B", 0.7627, 0.266, 0.6388], ["O", 0.7401, 0.1227, 0.879], ["O", 0.037, 0.1372, 0.716], ["B", 0.4739, 0.9918, 0.7254], ["O", 0.0165, 0.8373, 0.7115], ["La", 0.4877, 0.9338, 0.8923], ["O", 0.6045, 0.6763, 0.6657], ["O", 0.8472, 0.5351, 0.9254], ["O", 0.4715, 0.8867, 0.8462], ["La", 0.4542, 0.2417, 0.8358], ["O", 0.1538, 0.9455, 0.7637], ["O", 0.5314, 0.5386, 0.6238], ["O", 0.1199, 0.8221, 0.6222], ["O", 0.3758, 0.3443, 0.7335], ["O", 0.5022, 0.5012, 0.9618], ["O", 0.589, 0.3368, 0.7879], ["La", 0.7086, 0.6864, 0.9264], ["O", 0.1439, 0.329, 0.622], ["La", 0.6561, 0.4549, 0.6665], ["O", 0.3937, 0.8288, 0.6666], ["B", 0.0612, 0.8913, 0.9527], ["O", 0.858, 0.8992, 0.8981], ["B", 0.9886, 0.8205, 0.6325], ["O", 0.8097, 0.9672, 0.7369], ["O", 0.8943, 0.609, 0.6887], ["B", 0.1697, 0.8362, 0.7731], ["La", 0.3456, 0.2945, 0.9195], ["O", 0.6107, 0.4413, 0.9069], ["O", 0.5412, 0.095, 0.8159], ["O", 0.6859, 0.3194, 0.6226], ["O", 0.7014, 0.4602, 0.8422], ["B", 0.3932, 0.8027, 0.7809], ["B", 0.9985, 0.264, 0.9488], ["O", 0.3707, 0.6915, 0.7644], ["La", 0.955, 0.1281, 0.8662], ["O", 0.8355, 0.6447, 0.9676], ["B", 0.0806, 0.3974, 0.6373], ["O", 0.1344, 0.3143, 0.9637], ["O", 0.0633, 0.4832, 0.7827], ["O", 0.297, 0.4801, 0.9001], ["O", 0.3524, 0.1532, 0.9656], ["O", 0.334, 0.172, 0.6244], ["O", 0.3434, 0.6959, 0.623], ["O", 0.0222, 0.8581, 0.9248], ["O", 0.7778, 0.3509, 0.8938], ["O", 0.5508, 0.1758, 0.8748], ["B", 0.4008, 0.8268, 0.6379], ["O", 0.7537, 0.9343, 0.6746], ["B", 0.5098, 0.9564, 0.8208], ["La", 0.9749, 0.4414, 0.7028], ["La", 0.2878, 0.4561, 0.7711], ["O", 0.1001, 0.0937, 0.9043], ["O", 0.5211, 0.883, 0.7963]]}, "definitions": "The barrier for holes is the channel's valence edge less the insulator's, and that for electrons is the insulator's conduction edge less the channel's. By our own rule, the glass's valence edge passes over one filled level for every 20 anions, which in oxides usually puts it 0.2 to 0.7 eV under the highest, and with nitrogen can put it further. Its conduction edge passes over up to as many empty levels that are spread over fewer than ten atoms.", "run_times": ["r²SCAN and HSE06 on the channel's crystal (8 atoms): 8 s on 16 vCPUs (Intel Xeon).", "melt, quench and vibrations of the glass with PET-MAD, 6 runs (115 atoms): 2,564 to 2,788 s each on 4 vCPUs (AMD EPYC).", "r²SCAN relaxation of the glass in the DFT code, 6 runs (115 atoms): 233 to 749 s each on 16 vCPUs (AMD EPYC).", "levels of the glass in the DFT code, once with HSE06 and twice with dielectric-dependent PBE0, 6 runs (115 atoms): 263 to 948 s each on 16 vCPUs (AMD EPYC, Intel Xeon).", "melt and quench of the insulator on the channel with PET-MAD, 10 runs (290 atoms): 742 to 2,698 s each on 16 vCPUs (AMD EPYC, Intel Xeon).", "r²SCAN relaxation of the stack in the DFT code, 10 runs (386 atoms): 237 to 485 s each on 16 vCPUs (AMD EPYC, Intel Xeon)."]}